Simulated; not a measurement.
{"conductor": "Cu (fcc)", "boundary": "Σ11 (113)[1-10] symmetric tilt boundary", "disorientation_deg": 50.5, "guest": "Ta", "series": ["The resistance that guests add to the Σ11 (113)[1-10] symmetric tilt boundary of Cu (fcc)", "The resistance that Ta adds to conductors' grain boundaries"], "method": "Landauer transmission at zero bias between two semi-infinite perfect crystals, from plane-wave PAW DFT in our DFT code, in r²SCAN, PBEsol and LAK (the meta-GGA of Lebeda, Aschebrock and Kümmel), all on one structure. The junction's potential comes from a slab of 90 atoms, with about 15 Å or more of each crystal, k-points that span 38 Å or more, a Gaussian smearing of 0.1 eV and no search for lower electronic states. Each crystal's potential comes from a bulk run of its own. The plane waves fade out smoothly around 450 eV in r²SCAN, 360 eV in PBEsol and 570 eV in LAK. The conductance per area, G, is averaged over the electrons' energies at 300 K, with the atoms at rest, and is summed over 653 inequivalent k-points in r²SCAN, which the program refined. With G₁ and G₂ the perfect crystals' ballistic conductances, the specific resistance is 1/G − (1/G₁ + 1/G₂)/2, a formula that takes the arriving electrons' directions to be randomised. 1 fΩ m² is 10⁻¹⁵ Ω m². Those sizes and methods are of the cell with 4.72 guests per nm². The clean boundary has the same cutoffs, in its own repeat.", "structure_found_by": "The clean boundary is flat, ordered and at 0 K. 2,376 trials on interatomic potentials, ranked by the learned potential PET-MAD, proposed its forms. r²SCAN relaxed the best in a periodic bicrystal, whose boundaries are about 12 Å apart, and this is the lowest that ended soundly, or the simplest that ties with it. It was then set between two perfect crystals at r²SCAN's lattice, which were held at the offset of that bicrystal's grains, and r²SCAN relaxed the 18 Å between them again, in a slab with about 7 Å or more of each. At 1.18 guests per nm², a learned potential proposed the guest's sites, r²SCAN relaxed 4 of them, and the lowest sound one was taken. Each denser cell starts from that site in a smaller repeat, with no new search, so it needn't be the lowest form at its coverage, and whether it would form wasn't calculated. Every cell was relaxed as a bicrystal with guests at one of its two boundaries, whose grains could part and slide, and then between perfect crystals as the clean one was. The guests are an ordered array, and not a random one. The dilute guest had no moment over 0.1 μB, so no cell has spin.", "tests": "On 15 ordered grain boundaries in 11 conductors, 25 Å of each crystal in the slab changed the resistance by at most 0.5%. Relaxing a region about 10 Å thicker around each of those boundaries changed its resistance by at most 2%. As a second code, SIESTA with TBtrans repeated 200 of our smaller ordered boundaries in PBEsol, on the same structures and by the same formula. Of those, 95 had a guest, and 183 were drawn at random. It gave no result on 2 more. Our DFT code's whole resistance differed from SIESTA's by a median 1.3%, and by at most 20%. In seven null tests, in which the guest was the host's own atom in a shaken supercell, the resistance came within 1.5% of the clean boundary's, and our margin for a real change is twice that. Without the refined run, what the guests add in the main method moved by a median 0.2% of the clean boundary's resistance, and by at most 3%, in 51 cells of 19 cases. A null test at copper's coherent twin was then 3.6% off, so without that run the margin is 7% at a boundary that reflects under a tenth.", "lab_check": "We found no usable measurement of what a known amount of an impurity adds to a boundary's resistance. On elemental metals' clean boundaries this method missed its lab check, as in earlier studies, since real polycrystals resisted up to several times as much.", "the_dilute_site": {"about": "In r²SCAN, PBEsol and RPBE, on r²SCAN's structures, scaled to each method's lattice, at a fixed length and at 0 K. A negative energy favours the boundary over the guest's lowest site in the bulk. In 20 tests, twice the area moved such an energy by about 0.04 eV on average (3 to 6% of the mean size), and by 0.2 eV at most. The lab check above isn't of these energies.", "sort": "in place of Cu", "distance_from_the_boundary's_plane_A": 0.0, "segregation_energy_eV": {"r²SCAN": -0.29, "PBEsol": -0.3, "RPBE": -0.21}}, "by_coverage": [{"guests_per_nm2": 1.18, "guests'_spacing_along_their_rows_and_between_those_A": [9.8, 8.7], "doubts": ["Some of these results are doubtful; see the notes after them."], "results": {"r²SCAN": {"specific_resistance_fOhm_m2": 0.357, "conductance_per_fOhm_m2": 0.8076, "perfect_crystal's_ballistic_conductance_per_fOhm_m2": 1.13, "percent_of_channels_reflected": 28.8, "program's_estimate_of_the_k_sum's_error_in_the_conductance_percent": 0.7}, "PBEsol": {"specific_resistance_fOhm_m2": 0.357, "conductance_per_fOhm_m2": 0.809, "perfect_crystal's_ballistic_conductance_per_fOhm_m2": 1.14, "percent_of_channels_reflected": 28.9, "program's_estimate_of_the_k_sum's_error_in_the_conductance_percent": 0.7}, "LAK": {"specific_resistance_fOhm_m2": 0.353, "conductance_per_fOhm_m2": 0.8089, "perfect_crystal's_ballistic_conductance_per_fOhm_m2": 1.13, "percent_of_channels_reflected": 28.5, "program's_estimate_of_the_k_sum's_error_in_the_conductance_percent": 0.6}}, "clean_boundary's_specific_resistance_fOhm_m2": {"r²SCAN": 0.065, "PBEsol": 0.0651, "LAK": 0.067}, "added_resistance_fOhm_m2": {"r²SCAN": 0.292, "PBEsol": 0.291, "LAK": 0.286}, "added_as_percent_of_the_clean": {"r²SCAN": 449, "PBEsol": 448, "LAK": 426}, "agreement": "All 3 methods with a value have it raise the resistance, by 426% to 449%.", "in_r²SCAN": {"guest's_neighbours_within_1.25_times_its_shortest_bonds_A": {"Cu": [2.59, 2.59, 2.59, 2.59, 2.62, 2.62, 2.62, 2.62, 2.68, 2.68, 2.68, 2.68]}, "widening_over_the_clean_boundary_A": 0.08, "grains'_slide_from_the_start_A": 0.0, "largest_change_in_a_distance_under_3.5_A_from_the_start_A": 0.02, "guest's_Bader_charge_e": 1.2}, "notes_on_the_results": {"doubts": ["In r²SCAN and PBEsol and LAK this cell or the clean one lacks the second, refined self-consistent run, so their difference is less sure."]}}, {"guests_per_nm2": 3.14, "guests'_spacing_along_their_rows_and_between_those_A": [5.7, 5.6], "doubts": ["Some of these results are doubtful; see the notes after them."], "results": {"r²SCAN": {"specific_resistance_fOhm_m2": 0.907, "conductance_per_fOhm_m2": 0.5588, "perfect_crystal's_ballistic_conductance_per_fOhm_m2": 1.13, "percent_of_channels_reflected": 50.7, "program's_estimate_of_the_k_sum's_error_in_the_conductance_percent": 0.8}, "PBEsol": {"specific_resistance_fOhm_m2": 0.9, "conductance_per_fOhm_m2": 0.5618, "perfect_crystal's_ballistic_conductance_per_fOhm_m2": 1.14, "percent_of_channels_reflected": 50.5, "program's_estimate_of_the_k_sum's_error_in_the_conductance_percent": 0.8}, "LAK": {"specific_resistance_fOhm_m2": 0.929, "conductance_per_fOhm_m2": 0.5516, "perfect_crystal's_ballistic_conductance_per_fOhm_m2": 1.13, "percent_of_channels_reflected": 51.2, "program's_estimate_of_the_k_sum's_error_in_the_conductance_percent": 0.8}}, "clean_boundary's_specific_resistance_fOhm_m2": {"r²SCAN": 0.065, "PBEsol": 0.0651, "LAK": 0.067}, "added_resistance_fOhm_m2": {"r²SCAN": 0.842, "PBEsol": 0.835, "LAK": 0.862}, "added_as_percent_of_the_clean": {"r²SCAN": 1294, "PBEsol": 1282, "LAK": 1285}, "agreement": "All 3 methods with a value have it raise the resistance, by 1282% to 1294%.", "in_r²SCAN": {"guest's_neighbours_within_1.25_times_its_shortest_bonds_A": {"Cu": [2.56, 2.56, 2.58, 2.58, 2.64, 2.64, 2.64, 2.64, 2.69, 2.69, 2.69, 2.69]}, "widening_over_the_clean_boundary_A": 0.15, "grains'_slide_from_the_start_A": 0.0, "largest_change_in_a_distance_under_3.5_A_from_the_start_A": 0.16, "guest's_Bader_charge_e": 1.19}, "notes_on_the_results": {"doubts": ["In r²SCAN and PBEsol and LAK this cell or the clean one lacks the second, refined self-consistent run, so their difference is less sure."]}}, {"guests_per_nm2": 4.72, "guests'_spacing_along_their_rows_and_between_those_A": [4.4, 4.8], "doubts": ["Some of these results are doubtful; see the notes after them."], "results": {"r²SCAN": {"specific_resistance_fOhm_m2": 0.915, "conductance_per_fOhm_m2": 0.5568, "perfect_crystal's_ballistic_conductance_per_fOhm_m2": 1.14, "percent_of_channels_reflected": 51.0, "program's_estimate_of_the_k_sum's_error_in_the_conductance_percent": 0.7}, "PBEsol": {"specific_resistance_fOhm_m2": 0.911, "conductance_per_fOhm_m2": 0.5587, "perfect_crystal's_ballistic_conductance_per_fOhm_m2": 1.14, "percent_of_channels_reflected": 50.9, "program's_estimate_of_the_k_sum's_error_in_the_conductance_percent": 0.7}, "LAK": {"specific_resistance_fOhm_m2": 0.937, "conductance_per_fOhm_m2": 0.5495, "perfect_crystal's_ballistic_conductance_per_fOhm_m2": 1.13, "percent_of_channels_reflected": 51.5, "program's_estimate_of_the_k_sum's_error_in_the_conductance_percent": 0.7}}, "clean_boundary's_specific_resistance_fOhm_m2": {"r²SCAN": 0.065, "PBEsol": 0.0651, "LAK": 0.067}, "added_resistance_fOhm_m2": {"r²SCAN": 0.85, "PBEsol": 0.846, "LAK": 0.87}, "added_as_percent_of_the_clean": {"r²SCAN": 1307, "PBEsol": 1300, "LAK": 1298}, "agreement": "All 3 methods with a value have it raise the resistance, by 1298% to 1307%.", "in_r²SCAN": {"guest's_neighbours_within_1.25_times_its_shortest_bonds_A": {"Cu": [2.54, 2.54, 2.56, 2.56, 2.65, 2.66, 2.66, 2.66, 2.67, 2.67, 2.76, 2.76]}, "widening_over_the_clean_boundary_A": 0.23, "grains'_slide_from_the_start_A": 0.0, "largest_change_in_a_distance_under_3.5_A_from_the_start_A": 0.19, "guest's_Bader_charge_e": 1.18}, "notes_on_the_results": {"doubts": ["In r²SCAN and PBEsol and LAK this cell or the clean one lacks the second, refined self-consistent run, so their difference is less sure."]}}], "the_boundary": {"about": "In r²SCAN, for the clean boundary in the periodic bicrystal. A bond joins atoms within 3.05 Å. An atom is disturbed if its neighbours lie, as a root mean square, over a tenth of the shortest bond from their places in either grain.", "lattice_constants_A": [3.576, 3.576, 3.576], "energy_J_m2": 0.348, "excess_volume_A3_per_A2": 0.14, "repeat's_area_A2": 10.6, "the_boundary's_plane_is": "a mirror", "disturbed_atoms_per_nm2": 28.3, "net_bonds_missing_per_nm2": 9.4, "shortest_distances_A": {"bicrystal": {"Cu–Cu": 2.39}, "bulk": {"Cu–Cu": 2.53}}}, "structure_at_4.72_guests_per_nm2": {"guest's_place_among_the_atoms_between_counted_from_0": 17, "repeat_in_the_plane_A": [[5.0567, 0.0, 0.0], [-1.2642, 4.1928, 0.0]], "lower_crystal": {"fills_the_heights_below_A": 2.774, "vectors_A": [[-2.5284, 0.0, 0.0], [1.2642, -4.1928, 0.0], [1.2642, -1.9058, 1.0781]], "atoms_A": [["Cu", 1.907, 0.954, 5.469]]}, "atoms_between_A": [["Cu", 0.643, 0.571, 3.305], ["Cu", 3.17, 0.572, 3.311], ["Cu", 0.643, 2.859, 4.392], ["Cu", 3.17, 2.857, 4.392], ["Cu", 1.903, 0.952, 5.465], ["Cu", 4.439, 0.951, 5.463], ["Cu", 1.905, 3.238, 6.548], ["Cu", -0.62, 3.24, 6.55], ["Cu", 3.169, 1.331, 7.61], ["Cu", 0.644, 1.337, 7.636], ["Cu", 3.164, 3.606, 8.693], ["Cu", 0.65, 3.629, 8.712], ["Cu", 4.428, 1.675, 9.777], ["Cu", 1.911, 1.734, 9.825], ["Cu", -0.62, 3.905, 10.849], ["Cu", 1.898, 4.047, 10.913], ["Cu", 3.134, 2.188, 12.132], ["Ta", 0.606, 1.929, 12.132], ["Cu", 1.899, 4.048, 13.35], ["Cu", -0.619, 3.905, 13.414], ["Cu", 1.911, 1.734, 14.439], ["Cu", 4.428, 1.675, 14.486], ["Cu", 0.65, 3.629, 15.551], ["Cu", 3.165, 3.606, 15.57], ["Cu", 0.645, 1.337, 16.627], ["Cu", 3.169, 1.331, 16.653], ["Cu", 1.905, 3.238, 17.715], ["Cu", -0.619, 3.24, 17.713], ["Cu", 1.903, 0.952, 18.798], ["Cu", 4.439, 0.951, 18.801], ["Cu", 0.643, 2.859, 19.871], ["Cu", 3.171, 2.857, 19.871], ["Cu", 0.644, 0.571, 20.958], ["Cu", 3.171, 0.572, 20.952]], "upper_crystal": {"fills_the_heights_above_A": 21.489, "vectors_A": [[2.5284, 0.0, 0.0], [-1.2642, 4.1928, 0.0], [-1.2642, 1.9058, 1.0781]], "atoms_A": [["Cu", 1.907, 0.954, 18.794]]}}, "run_times": ["r²SCAN relaxation between two leads, in our DFT code (29 atoms): 22 s on 16 vCPUs (AMD EPYC).", "r²SCAN relaxation of a bicrystal and its third vector, in our DFT code (176 atoms): 122 s on 32 vCPUs (AMD EPYC).", "r²SCAN relaxation of a bicrystal and its third vector, in our DFT code (176 atoms): 11 s on one H200.", "r²SCAN relaxation between two leads, in our DFT code (232 atoms): 24 s on one H100.", "r²SCAN transmission in our DFT code, 3 runs (90 to 360 atoms): 53 to 374 s each on one H100.", "PBEsol transmission in our DFT code, 3 runs (90 to 360 atoms): 47 to 325 s each on one H100.", "LAK transmission in our DFT code, 3 runs (90 to 360 atoms): 65 to 517 s each on one H100.", "r²SCAN transmission in our DFT code (45 atoms): 321 s on 16 vCPUs (AMD EPYC).", "PBEsol transmission in our DFT code (45 atoms): 476 s on 16 vCPUs (Intel Xeon).", "LAK transmission in our DFT code (45 atoms): 633 s on 16 vCPUs (AMD EPYC).", "r²SCAN relaxation of a bicrystal and its third vector, in our DFT code, 4 runs (44 to 66 atoms): 45 to 116 s each on 16 vCPUs (AMD EPYC).", "r²SCAN relaxation between two leads, in our DFT code, 2 runs (58 to 87 atoms): 77 to 116 s each on 32 vCPUs (AMD EPYC, Intel Xeon)."]}